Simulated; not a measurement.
{"title": "The residual resistivity of amorphous Ru50Zr50", "composition, at.%": {"Ru": 50.0, "Zr": 50.0}, "series": ["The residual resistivity of amorphous Ru–Zr"], "method": "The Kubo–Greenwood formula, summed by our own script on the levels and velocities of plane-wave PAW DFT in VASP 6.6.1, in r²SCAN, PBEsol and LDA, all on structures that PBEsol relaxed at 400 eV on 2×2×2 k-points. Each method has one self-consistent run on each cell, on 8 other inequivalent k-points, at 400 eV, with a Gaussian smearing of 0.1 eV and the PBE PAW datasets Zr_sv and Ru. The runs have no spin, and no moments were tried. A periodic cell conducts perfectly by itself, so each one's conductivity, as a mean over directions, was summed with an added scattering rate η of 0.1 to 0.5 eV (a Lorentzian's half width), and fitted to 1/(ρ + aη) + cη. The result is the cells' mean ρ, and the extrapolation is our own. The atoms are at rest, so it leaves out phonons, as well as grain boundaries, surfaces, spin–orbit coupling and localisation beyond the cell.", "structures found by": "Three glasses of 140 atoms in a cube were quenched on the learned potential PET-MAD-XS, which has no spin, with every mass set to 40 u. Each random packing was held at 4200 K for 4 ps, cooled to 1260 K at a fixed volume, in 20 ps, and then further at zero pressure. The learned potential PET-MAD relaxed its atoms, and PBEsol then relaxed those and its volume. That is a far faster quench than any real one, and a deposited film may be less dense, differently ordered, partly crystalline or of several phases.", "our tests": "We haven't tested the size of the glass's cell, or the speed of its quench.", "lab check": "This method missed its lab check on glasses. r²SCAN (or PBEsol, for one with moments) was off by a factor of 1.5 on average, where our limit for passing is 1.35, against the measured resistivities of 14 amorphous alloys of transition metals with Si, Al or N. It was too low for 12 of them, and sevenfold too low for the richest in Si. It also put two of Ti with Si in the wrong order, among three pairs that differ only in composition. All were of two elements, only one had N, and none had Cu, Ru, Rh, Ir, B, C, O or two transition metals.", "results": {"r²SCAN": {"the residual resistivity, in µΩ·cm": 163, "the same from each cell alone, µΩ·cm": [161, 167, 162], "the same from η of 0.2 to 0.6 eV, µΩ·cm": 163, "states at the Fermi level, per eV and atom": 0.74}, "PBEsol": {"the residual resistivity, in µΩ·cm": 155, "the same from each cell alone, µΩ·cm": [153, 159, 155], "the same from η of 0.2 to 0.6 eV, µΩ·cm": 154, "states at the Fermi level, per eV and atom": 0.8}, "LDA": {"the residual resistivity, in µΩ·cm": 154, "the same from each cell alone, µΩ·cm": [151, 157, 153], "the same from η of 0.2 to 0.6 eV, µΩ·cm": 153, "states at the Fermi level, per eV and atom": 0.81}}, "the methods' range, as % of their mean": 6, "each element's rough share of the states at the Fermi level within the atoms' spheres, in r²SCAN, %": {"Ru": 68, "Zr": 32}, "the relaxed cells, in PBEsol": {"density, g/cm³": 9.01, "shortest and typical distance from an atom of the first element to the nearest of the second, Å": {"Ru–Ru": [2.44, 2.7], "Ru–Zr": [2.43, 2.6], "Zr–Zr": [2.76, 3.09]}}, "the first cell": {"vectors, Å": [[13.541, 0.0, 0.0], [0.0, 13.541, 0.0], [0.0, 0.0, 13.541]], "atoms, Å": [["Zr", 1.61, 10.74, 4.78], ["Zr", 8.3, 5.61, 6.55], ["Zr", 7.75, 11.78, 4.47], ["Zr", 4.94, 5.27, 8.37], ["Zr", 5.44, 8.45, 8.18], ["Zr", 13.39, 3.36, 2.12], ["Zr", 0.28, 13.01, 13.14], ["Zr", 4.66, 12.45, 6.2], ["Zr", 5.88, 7.04, 12.15], ["Zr", 2.87, 10.78, 2.11], ["Zr", 12.64, 5.84, 0.25], ["Zr", 8.26, 8.41, 0.79], ["Zr", 9.65, 11.09, 1.99], ["Zr", 6.01, 4.06, 0.07], ["Zr", 1.25, 2.52, 4.9], ["Zr", 1.92, 7.96, 0.71], ["Zr", 8.22, 8.55, 6.09], ["Zr", 6.61, 11.48, 9.18], ["Zr", 5.23, 12.69, 2.89], ["Zr", 8.81, 7.93, 10.96], ["Zr", 9.11, 5.14, 1.46], ["Zr", 0.88, 13.54, 2.76], ["Zr", 3.36, 0.09, 0.64], ["Zr", 13.36, 6.85, 8.05], ["Zr", 10.78, 13.08, 5.89], ["Zr", 13.31, 10.38, 1.59], ["Zr", 12.44, 12.04, 8.64], ["Zr", 3.11, 3.36, 1.67], ["Zr", 0.03, 10.61, 11.24], ["Zr", 11.28, 8.02, 2.25], ["Zr", 3.71, 6.52, 2.91], ["Zr", 0.35, 13.35, 5.89], ["Zr", 0.42, 6.66, 3.55], ["Zr", 3.89, 0.02, 9.11], ["Zr", 4.09, 1.85, 4.23], ["Zr", 6.51, 10.74, 12.53], ["Zr", 10.47, 0.58, 8.96], ["Zr", 3.84, 4.69, 11.18], ["Zr", 11.0, 12.45, 11.53], ["Zr", 11.39, 7.05, 5.51], ["Zr", 8.14, 13.44, 11.08], ["Zr", 1.23, 6.19, 11.33], ["Zr", 8.65, 3.22, 12.12], ["Zr", 13.0, 2.71, 12.47], ["Zr", 6.51, 0.31, 0.1], ["Zr", 12.1, 7.73, 10.86], ["Zr", 9.33, 5.07, 9.59], ["Zr", 2.91, 6.89, 6.09], ["Zr", 6.99, 6.58, 3.64], ["Zr", 2.35, 8.49, 8.8], ["Zr", 0.51, 3.77, 7.71], ["Zr", 9.81, 2.82, 6.94], ["Zr", 10.32, 2.53, 2.91], ["Zr", 5.59, 2.35, 10.69], ["Zr", 5.12, 2.11, 7.28], ["Zr", 10.56, 10.17, 4.59], ["Zr", 1.75, 11.39, 7.86], ["Zr", 11.75, 2.97, 9.62], ["Zr", 12.08, 4.01, 5.06], ["Zr", 5.21, 9.43, 4.41], ["Zr", 5.21, 8.77, 1.43], ["Zr", 7.25, 3.0, 3.44], ["Zr", 7.78, 0.11, 6.96], ["Zr", 0.83, 1.02, 8.74], ["Zr", 11.05, 9.46, 7.5], ["Zr", 5.16, 4.65, 5.29], ["Zr", 9.88, 0.71, 0.41], ["Zr", 2.36, 1.51, 11.41], ["Zr", 10.76, 9.83, 12.83], ["Zr", 3.64, 10.78, 11.1], ["Ru", 5.28, 4.52, 2.68], ["Ru", 1.8, 12.53, 10.35], ["Ru", 5.01, 13.25, 11.48], ["Ru", 11.41, 4.9, 7.44], ["Ru", 11.51, 5.34, 2.77], ["Ru", 8.09, 2.56, 1.01], ["Ru", 12.28, 1.78, 7.05], ["Ru", 13.0, 0.3, 10.75], ["Ru", 8.92, 11.07, 6.67], ["Ru", 13.09, 8.54, 13.22], ["Ru", 2.5, 4.56, 4.02], ["Ru", 1.37, 1.67, 0.52], ["Ru", 12.9, 9.13, 4.05], ["Ru", 1.92, 4.06, 12.82], ["Ru", 12.92, 10.87, 6.23], ["Ru", 12.51, 11.97, 3.69], ["Ru", 10.21, 7.2, 8.38], ["Ru", 9.49, 7.01, 3.93], ["Ru", 2.8, 13.04, 4.4], ["Ru", 1.42, 5.45, 1.38], ["Ru", 3.93, 7.43, 10.43], ["Ru", 11.62, 12.13, 0.71], ["Ru", 3.06, 2.88, 9.02], ["Ru", 6.2, 9.14, 10.54], ["Ru", 5.41, 1.68, 1.92], ["Ru", 7.91, 0.09, 2.42], ["Ru", 9.39, 4.35, 4.49], ["Ru", 8.73, 2.29, 9.65], ["Ru", 8.15, 9.16, 3.28], ["Ru", 2.35, 5.64, 8.66], ["Ru", 6.59, 4.86, 10.77], ["Ru", 6.29, 0.7, 4.81], ["Ru", 12.3, 5.36, 10.09], ["Ru", 7.37, 6.76, 8.81], ["Ru", 12.29, 0.97, 1.53], ["Ru", 10.67, 5.05, 11.97], ["Ru", 5.79, 7.19, 5.94], ["Ru", 8.61, 10.66, 11.04], ["Ru", 6.34, 10.44, 6.59], ["Ru", 10.4, 13.29, 3.15], ["Ru", 0.98, 3.63, 10.33], ["Ru", 0.63, 5.42, 5.84], ["Ru", 7.29, 3.11, 6.05], ["Ru", 9.58, 11.81, 8.92], ["Ru", 10.68, 1.59, 11.61], ["Ru", 6.61, 0.75, 9.06], ["Ru", 6.43, 6.46, 1.15], ["Ru", 8.3, 5.94, 12.61], ["Ru", 6.91, 11.0, 1.81], ["Ru", 3.79, 6.02, 0.14], ["Ru", 4.52, 11.39, 0.38], ["Ru", 4.05, 8.93, 12.76], ["Ru", 12.44, 1.33, 4.2], ["Ru", 7.15, 3.76, 8.45], ["Ru", 1.79, 10.66, 13.28], ["Ru", 1.72, 8.63, 11.43], ["Ru", 3.04, 3.93, 6.61], ["Ru", 4.18, 2.35, 12.96], ["Ru", 2.54, 8.64, 3.71], ["Ru", 3.51, 9.48, 6.38], ["Ru", 4.17, 10.94, 8.53], ["Ru", 10.87, 9.86, 10.07], ["Ru", 8.93, 1.22, 4.81], ["Ru", 10.46, 7.31, 13.28], ["Ru", 2.67, 1.13, 6.75], ["Ru", 8.65, 12.0, 13.41], ["Ru", 11.02, 3.44, 0.45], ["Ru", 13.42, 9.4, 8.78], ["Ru", 8.36, 9.32, 8.73], ["Ru", 0.75, 8.54, 6.22]]}, "run_times": ["melting and quenching, on the learned potential PET-MAD-XS, 3 runs (140 atoms): 877 to 905 s each on 4 vCPUs (AMD EPYC).", "relaxations with the learned potential PET-MAD, and not DFT, 3 runs (140 atoms): 21 to 39 s each on 4 vCPUs (AMD EPYC, Intel Xeon).", "PBEsol relaxation, in VASP, 7 runs (140 atoms): 934 to 5,741 s each on 32 vCPUs (AMD EPYC).", "r²SCAN single point with optical matrix elements, in VASP, 3 runs (140 atoms): 1,652 to 3,411 s each on 32 vCPUs (AMD EPYC).", "PBEsol single point with optical matrix elements, in VASP, 3 runs (140 atoms): 2,399 to 3,026 s each on 32 vCPUs (AMD EPYC).", "LDA single point with optical matrix elements, in VASP, 3 runs (140 atoms): 1,286 to 2,070 s each on 32 vCPUs (AMD EPYC)."]}